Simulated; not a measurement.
{"material": "amorphous SiO₂/largely crystalline HfO₂ with an oxide layer of 75% Ta and 25% Pr", "family": "dipole layers between amorphous silica and largely crystalline hafnia", "design": {"dopant": "Pr", "codopant": "Ta", "share": 75}, "added_cations_1e14_per_cm2": {"Pr": 1.81, "Ta": 5.44}, "method": "Learned potentials made this structure. NEP89 quenched the two films, and PET-MAD relaxed them, and then, with every mass set to 25 u, melted the middle of the stack at 5000 K, held it at 3200 K for 4.5 ps, cooled it to 1400 K in 9 ps and then to 100 K, and relaxed it. r²SCAN in our DFT code at 500 eV (PAW, Γ point, dipole correction) then relaxed it for up to 12 steps, towards 0.12 eV/Å. Atoms tagged 0 stayed where the potentials put them, and those tagged 2 moved as one body. The undoped stacks' and crystalline oxides' values were calculated beforehand in our DFT code, with the same PAW files. A threshold shift is the vacuum step of a blank, which is the same stack with a layer of HfO₂, less this stack's. The learned potential is poor for open 4f shells, so it melted La in place of Pr, and only the DFT relaxation tells the two apart. There Pr is trivalent, with its 4f electrons held in the core, so their levels are left out of the gap.", "check_against_measurements": "This method missed its check: for six elements, differences between mean shifts were 0.32 V off, where 0.25 was allowed and predicting no change gives 0.44. That supports a large change's direction, and not its size. The other quantities are unchecked. No measured shift was compared for Pr.", "limits": "There is no silicon channel, gate metal or fixed charge, and the layer was put at the interface by hand. The potentials have no explicit long-range electrostatics. PET-MAD's energies favour large dipoles more than r²SCAN's do, so it probably exaggerates differences between layers. The slab's free faces can set its gap. The melt's height is fixed by an assumed volume for each oxide, which the added thickness mostly repeats.", "note": "This is one small glass. Its step scatters from glass to glass by 0.6 to 1.2 V, depending on the layer, so only the mean of many is a prediction. A state's shares are as our DFT code divides it among the atoms, and another division would give other shares.", "caution": "Some of these results are doubtful; see the notes after them.", "zero_of_the_shifts": "The blank only adds HfO₂ to HfO₂, which should shift nothing, yet its vacuum step lies 0.26 ± 0.05 V from that of the stack with no layer, for an unknown cause. So the zero of these shifts is unsure by about that much, and those from the blank were mostly more negative than the measured ones. This layer's mean shift is negative from the blank and positive from the stack with no layer, so the calculation doesn't show which way it moves a threshold.", "threshold_shift_of_all_cells_V": {"mean": -0.26, "standard_error": 0.074, "cells": 127, "mean_from_the_stack_with_no_layer": 0.009}, "r2SCAN": {"vacuum_step_hafnia_less_silica_eV": -1.44, "slab_gap_eV": 3.915, "highest_filled_state_shares": {"O": 0.95, "Si": 0.0, "Hf": 0.05, "Ta": 0.0, "Pr": 0.0}, "lowest_empty_state_shares": {"O": 0.35, "Si": 0.0, "Hf": 0.1, "Ta": 0.54, "Pr": 0.01}, "threshold_shift_V": -0.131, "largest_force_left_eV_per_angstrom": 1.436, "dopants": {"Pr": {"effective_coordination_number": 5.64, "oxygen_bond_angstrom": 2.413, "share_of_its_oxygens_on_Si": 0.31, "share_of_its_oxygens_on_Hf": 0.54}, "Ta": {"effective_coordination_number": 4.39, "oxygen_bond_angstrom": 1.895, "share_of_its_oxygens_on_Si": 0.25, "share_of_its_oxygens_on_Hf": 0.46}}, "Si_O_Si_bridges": 43, "oxygens_on_one_Si": 10, "O_O_bonds": 0}, "structure_from_the_learned_potentials": {"cell_angstrom": [10.5, 10.5, 30.0], "elements": "O Si Si O O Si Si O O Si O O O O O O Si Si O O O O O Si O O O O O Si O O Si Si Si O O O O O Si O Si O O Si O Si O O O O O O Si Si Si O Si O Si O O O O O Si Si Si O O O O O O O Hf O O Hf Hf O Hf O Hf O O Hf O O O Hf O O Hf O Hf O O Hf O O O O Hf O O O Hf Hf O O O Hf O Hf O Hf O O O Hf O Hf O Hf O O O Hf O O Hf O O Hf O Hf O O O Hf O O O O O O O Ta Ta Pr O O Ta O O Ta Ta O O O O Ta O O O Pr O O", "tags": "01110110100100100000110011110000010110001101001101000110001101001101100012212112121121211212222111121122221221122221211121122112121112212211212211111111111111111111111111", "positions_angstrom": [[3.617, 1.126, 7.54], [7.379, 4.335, 16.421], [9.397, 1.012, 12.117], [8.702, 1.181, 10.64], [2.63, 7.328, 5.714], [6.778, 4.644, 11.146], [1.338, 1.862, 10.768], [6.095, 4.151, 5.951], [6.512, 7.888, 18.817], [1.507, 3.139, 6.336], [9.418, 0.23, 6.168], [1.888, 8.028, 10.23], [2.141, 4.634, 6.097], [0.182, 6.115, 6.159], [6.171, 3.31, 10.388], [10.441, 2.784, 6.004], [6.279, 2.517, 6.141], [1.749, 6.162, 6.49], [7.219, 9.412, 7.019], [8.988, 1.961, 8.09], [4.252, 0.069, 12.759], [10.156, 9.793, 17.013], [2.459, 2.173, 5.44], [8.832, 9.543, 7.12], [6.072, 5.206, 15.972], [4.624, 8.302, 11.248], [8.788, 7.641, 11.095], [3.27, 8.321, 13.567], [9.32, 8.074, 6.724], [2.61, 7.685, 8.809], [4.846, 8.746, 6.48], [6.202, 2.205, 7.74], [6.778, 5.261, 6.941], [9.388, 8.365, 12.444], [9.443, 6.507, 7.095], [0.54, 1.165, 12.037], [1.353, 3.418, 11.259], [1.699, 2.822, 7.931], [9.465, 6.393, 8.727], [7.808, 2.2, 5.689], [1.318, 7.077, 11.428], [5.908, 6.029, 10.816], [3.26, 8.761, 6.257], [0.246, 5.982, 10.889], [5.09, 1.649, 5.424], [9.194, 1.832, 6.466], [2.825, 1.683, 10.086], [4.534, 9.016, 12.7], [9.324, 9.931, 8.619], [8.293, 5.036, 10.702], [3.969, 6.852, 9.123], [2.619, 8.9, 7.735], [6.53, 4.688, 8.441], [3.364, 3.195, 13.293], [7.546, 3.059, 13.774], [3.077, 2.262, 8.567], [6.088, 8.315, 7.387], [6.265, 6.781, 6.896], [9.264, 6.264, 10.32], [0.492, 1.254, 9.534], [3.602, 1.123, 5.909], [1.502, 0.952, 15.178], [8.343, 5.433, 6.596], [1.749, 6.509, 8.097], [9.106, 9.961, 12.485], [0.492, 8.024, 12.485], [5.746, 3.326, 8.818], [9.457, 0.933, 9.234], [5.203, 7.336, 10.094], [5.972, 8.356, 9.019], [3.092, 10.142, 5.407], [4.138, 3.494, 8.667], [5.781, 10.217, 15.712], [0.296, 7.896, 22.57], [0.345, 9.648, 24.525], [4.327, 9.706, 20.655], [1.711, 9.646, 23.05], [1.887, 8.872, 16.127], [8.214, 4.01, 14.985], [6.959, 2.639, 23.068], [10.495, 7.914, 20.434], [5.548, 0.894, 22.58], [5.742, 0.73, 20.239], [6.36, 2.61, 20.813], [9.551, 4.39, 24.16], [9.465, 7.504, 18.333], [8.403, 9.644, 24.59], [10.427, 4.282, 20.522], [9.499, 1.938, 16.508], [8.071, 4.389, 22.782], [3.733, 10.071, 17.526], [6.959, 6.14, 23.068], [3.146, 9.644, 24.584], [8.405, 6.143, 24.59], [1.71, 2.645, 23.047], [6.744, 9.63, 20.98], [5.39, 7.939, 20.524], [9.358, 6.021, 20.335], [1.143, 4.557, 18.985], [6.963, 9.641, 23.064], [9.472, 9.608, 20.332], [3.906, 7.901, 18.989], [5.589, 2.639, 24.54], [5.544, 4.389, 22.582], [1.709, 6.146, 23.05], [2.825, 7.896, 22.766], [9.492, 2.557, 20.214], [8.074, 7.891, 22.776], [9.549, 7.892, 24.16], [5.536, 4.481, 20.438], [6.803, 6.206, 20.915], [5.545, 7.885, 22.581], [8.404, 2.639, 24.593], [9.552, 0.893, 24.159], [5.59, 6.138, 24.541], [2.834, 6.078, 19.425], [0.294, 4.395, 22.568], [2.891, 9.808, 19.287], [3.809, 1.323, 19.544], [8.505, 5.189, 17.256], [0.347, 2.645, 24.526], [2.416, 2.692, 19.08], [6.38, 4.945, 18.745], [4.292, 4.393, 24.162], [5.589, 9.642, 24.531], [5.379, 8.959, 17.342], [1.437, 6.287, 20.919], [2.828, 0.894, 22.764], [1.406, 8.033, 18.811], [4.293, 7.892, 24.162], [4.037, 3.155, 16.199], [3.146, 5.594, 17.458], [10.463, 0.794, 20.506], [2.824, 4.398, 22.766], [0.345, 6.143, 24.526], [7.197, 1.11, 16.408], [0.299, 0.899, 22.568], [4.294, 0.892, 24.16], [1.463, 9.609, 20.921], [1.47, 2.621, 20.877], [8.076, 0.892, 22.773], [7.786, 6.327, 18.956], [3.147, 2.645, 24.577], [3.147, 6.146, 24.581], [1.531, 2.662, 17.238], [2.403, 6.114, 12.149], [6.41, 0.272, 18.242], [3.063, 5.566, 14.7], [8.284, 10.39, 15.204], [7.292, 8.89, 14.742], [2.028, 4.31, 12.8], [0.092, 4.334, 16.234], [6.874, 4.107, 12.696], [4.29, 7.58, 16.077], [0.581, 1.017, 16.727], [0.698, 4.218, 14.038], [1.2, 0.714, 18.81], [2.724, 7.521, 15.149], [4.202, 4.928, 16.101], [3.728, 4.12, 19.571], [4.278, 6.184, 20.794], [7.017, 7.987, 16.285], [5.917, 8.616, 13.456], [0.355, 8.09, 17.194], [0.774, 6.68, 15.947], [6.99, 2.943, 17.103], [8.635, 7.861, 13.791], [3.879, 1.281, 14.616], [8.713, 2.132, 13.07], [6.518, 2.086, 14.576]]}, "structure_after_r2SCAN": {"cell_angstrom": [10.5, 10.5, 30.0], "elements": "O Si Si O O Si Si O O Si O O O O O O Si Si O O O O O Si O O O O O Si O O Si Si Si O O O O O Si O Si O O Si O Si O O O O O O Si Si Si O Si O Si O O O O O Si Si Si O O O O O O O Hf O O Hf Hf O Hf O Hf O O Hf O O O Hf O O Hf O Hf O O Hf O O O O Hf O O O Hf Hf O O O Hf O Hf O Hf O O O Hf O Hf O Hf O O O Hf O O Hf O O Hf O Hf O O O Hf O O O O O O O Ta Ta Pr O O Ta O O Ta Ta O O O O Ta O O O Pr O O", "tags": "01110110100100100000110011110000010110001101001101000110001101001101100012212112121121211212222111121122221221122221211121122112121112212211212211111111111111111111111111", "positions_angstrom": [[3.617, 1.126, 7.54], [7.34, 4.513, 16.385], [9.375, 1.047, 12.086], [8.672, 1.216, 10.616], [2.63, 7.328, 5.714], [6.782, 4.683, 11.102], [1.417, 1.845, 10.806], [6.095, 4.151, 5.951], [6.73, 8.155, 18.622], [1.507, 3.139, 6.336], [9.418, 0.23, 6.168], [1.878, 8.025, 10.212], [2.141, 4.634, 6.097], [0.182, 6.115, 6.159], [6.158, 3.329, 10.391], [10.441, 2.784, 6.004], [6.279, 2.517, 6.141], [1.749, 6.162, 6.49], [7.219, 9.412, 7.019], [8.988, 1.961, 8.09], [4.254, 0.128, 12.786], [10.249, 9.975, 16.714], [2.459, 2.173, 5.44], [8.832, 9.543, 7.12], [5.949, 5.186, 15.798], [4.606, 8.374, 11.184], [8.848, 7.61, 11.077], [3.332, 8.34, 13.466], [9.32, 8.074, 6.724], [2.61, 7.685, 8.809], [4.846, 8.746, 6.48], [6.202, 2.205, 7.74], [6.778, 5.261, 6.941], [9.481, 8.363, 12.385], [9.443, 6.507, 7.095], [0.514, 1.228, 12.041], [1.801, 3.332, 11.425], [1.699, 2.822, 7.931], [9.465, 6.393, 8.727], [7.808, 2.2, 5.689], [1.369, 7.014, 11.388], [5.91, 6.064, 10.804], [3.26, 8.761, 6.257], [0.293, 5.913, 10.862], [5.09, 1.649, 5.424], [9.194, 1.832, 6.466], [2.851, 1.563, 10.034], [4.578, 9.084, 12.635], [9.324, 9.931, 8.619], [8.307, 5.023, 10.663], [3.969, 6.852, 9.123], [2.619, 8.9, 7.735], [6.53, 4.688, 8.441], [3.635, 3.361, 13.92], [7.553, 3.175, 13.717], [3.077, 2.262, 8.567], [6.088, 8.315, 7.387], [6.265, 6.781, 6.896], [9.309, 6.235, 10.313], [0.479, 1.345, 9.575], [3.602, 1.123, 5.909], [1.676, 1.103, 15.089], [8.343, 5.433, 6.596], [1.749, 6.509, 8.097], [9.156, 9.957, 12.368], [0.567, 7.985, 12.435], [5.746, 3.326, 8.818], [9.466, 0.941, 9.237], [5.194, 7.358, 10.083], [5.972, 8.356, 9.019], [3.092, 10.142, 5.407], [4.138, 3.494, 8.667], [5.994, 10.368, 15.51], [0.546, 8.198, 22.279], [0.595, 9.949, 24.234], [4.531, 10.006, 20.344], [1.96, 9.948, 22.759], [2.054, 9.005, 16.046], [8.191, 4.166, 14.911], [7.209, 2.941, 22.777], [10.694, 8.185, 20.178], [5.798, 1.196, 22.289], [5.934, 1.03, 19.976], [6.553, 2.918, 20.525], [9.801, 4.692, 23.869], [9.612, 7.808, 18.191], [8.653, 9.945, 24.299], [10.77, 4.546, 20.204], [9.435, 2.026, 16.203], [8.321, 4.691, 22.49], [3.969, 10.429, 17.154], [7.209, 6.442, 22.777], [3.396, 9.946, 24.293], [8.655, 6.445, 24.299], [1.96, 2.947, 22.756], [6.956, 9.934, 20.705], [5.574, 8.256, 20.262], [9.609, 6.252, 20.098], [1.433, 4.956, 18.638], [7.212, 9.943, 22.773], [9.762, 9.933, 20.057], [4.124, 8.238, 18.638], [5.839, 2.941, 24.25], [5.794, 4.691, 22.291], [1.959, 6.448, 22.759], [3.075, 8.198, 22.475], [9.762, 2.855, 19.926], [8.324, 8.193, 22.486], [9.799, 8.194, 23.869], [5.707, 4.776, 20.159], [7.009, 6.468, 20.645], [5.795, 8.187, 22.29], [8.654, 2.941, 24.302], [9.801, 1.194, 23.868], [5.84, 6.44, 24.25], [3.032, 6.384, 19.101], [0.544, 4.696, 22.277], [3.107, 10.127, 18.936], [3.999, 1.603, 19.237], [8.534, 5.456, 17.022], [0.596, 2.947, 24.234], [2.712, 3.009, 18.557], [6.575, 5.215, 18.468], [4.542, 4.695, 23.871], [5.839, 9.944, 24.24], [5.582, 9.158, 17.139], [1.696, 6.57, 20.647], [3.078, 1.195, 22.473], [1.575, 8.256, 18.582], [4.543, 8.194, 23.871], [3.862, 3.129, 16.724], [3.489, 5.945, 17.03], [10.767, 1.113, 20.221], [3.074, 4.7, 22.475], [0.595, 6.445, 24.235], [7.436, 1.282, 16.256], [0.549, 1.201, 22.277], [4.544, 1.194, 23.87], [1.744, 9.949, 20.623], [1.755, 2.938, 20.508], [8.326, 1.194, 22.482], [7.987, 6.602, 18.766], [3.397, 2.946, 24.286], [3.397, 6.448, 24.29], [1.252, 2.997, 17.038], [2.514, 6.067, 12.021], [6.613, 0.462, 18.024], [3.028, 5.702, 14.533], [8.402, 10.538, 14.908], [7.42, 9.019, 14.559], [2.328, 4.348, 12.957], [-0.047, 4.56, 15.96], [6.862, 4.207, 12.661], [4.56, 7.923, 15.809], [0.601, 1.231, 16.525], [0.725, 4.307, 13.828], [1.412, 0.938, 18.434], [2.927, 7.618, 15.129], [4.132, 4.728, 15.817], [3.913, 4.462, 19.269], [4.47, 6.51, 20.481], [7.229, 8.156, 16.149], [6.021, 8.707, 13.288], [0.487, 8.295, 16.974], [0.873, 6.805, 15.849], [7.082, 3.082, 17.051], [8.788, 7.88, 13.766], [4.094, 1.082, 14.844], [8.684, 2.194, 13.018], [6.521, 2.233, 14.543]]}, "notes_on_the_results": {"known_limit": "Where our DFT code holds a lanthanide's 4f shell in the core, it uses pslibrary's PAW files with an added f projector. That projector was set by agreement with VASP, so a repeat in VASP isn't wholly independent. "}, "run_times": ["melt and quench of 2 cells with the learned potential PET-MAD, 64 runs (170 atoms): 3,091 to 5,997 s each on 4 vCPUs (AMD EPYC, Intel Xeon).", "r²SCAN relaxation in our DFT code, 128 runs (170 atoms): 136 to 836 s each on 16 vCPUs (AMD EPYC, Intel Xeon).", "HSE06 single point in our DFT code, 4 runs (170 atoms): 491 to 578 s each on 16 vCPUs (AMD EPYC)."]}